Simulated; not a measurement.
{"formula": "CaLa2PtAl3Ge2", "space_group": "Amm2", "property": "plasma frequency and Fermi velocity", "method": {"name": "r²SCAN", "program": "The DFT code and BoltzTraP2 26.3.1", "known_error": "In our tests on 28 metals, its plasma frequencies missed the measured ones by 13% in the median and were mostly too high, most of all in the magnets Fe and FeSn, at 1.7 and 2.6 times the measured."}, "notes": ["BoltzTraP2 interpolated the bands from 462 irreducible k-points. The sums over the Fermi surface are at 300 K, without spin–orbit coupling. The plasma frequency is Drude's, unscreened. All electrons are taken to have one mean free path λ, which isn't calculated. Correlations that make electrons heavier are left out."], "values": {"plasma_frequency_eV": 2.57, "rms_fermi_velocity_1e5_m_per_s": 3.45, "resistivity_times_mean_free_path_1e-16_ohm_m2": 28.1, "lowest_plasma_frequency_eV": 2.37, "highest_plasma_frequency_eV": 2.83, "resistivity_times_mean_free_path_along_best_axis_1e-16_ohm_m2": 24.5, "resistivity_times_mean_free_path_along_worst_axis_1e-16_ohm_m2": 31.2}, "structure": {"cell": {"a": 4.361, "b": 12.469, "c": 7.27}, "sites": [["Ca", "2a", 0, 0, 0], ["La", "4d", 0, 0.2091, 0.3782], ["Pt", "2a", 0, 0, 0.593], ["Al", "2b", 0.5, 0, 0.3628], ["Al", "4e", 0.5, 0.111, 0.6977], ["Ge", "4e", 0.5, 0.1626, 0.0876]], "relaxed_in": "r²SCAN", "starting_structure": "a calculated one from the Open Quantum Materials Database"}, "ground_state": {"method": "r²SCAN", "program": "dft", "energy_above_hull_meV_per_atom": 55, "magnetic_order": "none"}, "notes_on_the_results": {"notes": ["The plasma frequency is 2.83 eV along b, 2.48 along c and 2.37 along a, with a root mean square of 2.57. On their own k-mesh, these sums have 0.47 states per eV and atom at the Fermi level.", "The resistivity times λ is 24.5 × 10⁻¹⁶ Ω m² along b, 29.5 along a and 31.2 along c, with a harmonic mean of 28.1."]}, "run_times": {"this_property": ["r²SCAN single point with band energies (9 atoms, 224 k-points, bands at 74 k-points): 27 s on 4 vCPUs (AMD EPYC).", "r²SCAN single point with band energies, 4 runs (9 atoms, 224 k-points): from 11 s (bands at 180 k-points) to 23 s (bands at 320 k-points) on 16 vCPUs (AMD EPYC), summing to 78 s.", "BoltzTraP2, band interpolation and Boltzmann transport, 3 runs (9 atoms, 5 bands): from 2 s (74 irreducible k-points) to 3 s (462 irreducible k-points) on 4 vCPUs (AMD EPYC), summing to 8 s.", "Together these used 23 vCPU-minutes."]}}